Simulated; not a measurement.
{"formula": "HfZr2Pd4As4", "space_group": "Pm", "property": "plasma frequency and Fermi velocity", "method": {"name": "r²SCAN", "program": "The DFT code and BoltzTraP2 26.3.1", "known_error": "In our tests on 28 metals, its plasma frequencies missed the measured ones by 13% in the median and were mostly too high, most of all in the magnets Fe and FeSn, at 1.7 and 2.6 times the measured."}, "notes": ["BoltzTraP2 interpolated the bands from 2040 irreducible k-points. The sums over the Fermi surface are at 300 K, without spin–orbit coupling. The plasma frequency is Drude's, unscreened. All electrons are taken to have one mean free path λ, which isn't calculated. Correlations that make electrons heavier are left out."], "caution": "Some of these results are doubtful; see the notes after them.", "values": {"plasma_frequency_eV": 0.98, "rms_fermi_velocity_1e5_m_per_s": 2.59, "resistivity_times_mean_free_path_1e-16_ohm_m2": 145, "lowest_plasma_frequency_eV": 0.74, "highest_plasma_frequency_eV": 1.11, "resistivity_times_mean_free_path_along_best_axis_1e-16_ohm_m2": 98.9, "resistivity_times_mean_free_path_along_worst_axis_1e-16_ohm_m2": 261}, "structure": {"cell": {"a": 6.624, "b": 3.918, "c": 7.692, "beta": 90.29}, "sites": [["Hf", "1a", 0, 0, 0], ["Zr", "1a", 0.4944, 0, 0.1327], ["Zr", "1b", 0.9215, 0.5, 0.6223], ["Pd", "1a", 0.0881, 0, 0.3727], ["Pd", "1a", 0.6015, 0, 0.7507], ["Pd", "1b", 0.3051, 0.5, 0.8722], ["Pd", "1b", 0.8208, 0.5, 0.2507], ["As", "1a", 0.2048, 0, 0.6858], ["As", "1a", 0.6832, 0, 0.4371], ["As", "1b", 0.2207, 0.5, 0.1952], ["As", "1b", 0.7124, 0.5, 0.9374]], "relaxed_in": "r²SCAN", "starting_structure": "a calculated one from the Open Quantum Materials Database"}, "ground_state": {"method": "r²SCAN", "program": "dft", "energy_above_hull_meV_per_atom": 0, "magnetic_order": "none"}, "notes_on_the_results": {"notes": ["The plasma frequency is 1.11 eV along b, 1.04 at 8° from [101] and 0.74 along [10−1], with a root mean square of 0.98. On their own k-mesh, these sums have 0.098 states per eV and atom at the Fermi level.", "The resistivity times λ is 98.9 × 10⁻¹⁶ Ω m² along b, 150 at 12° from [101] and 261 at 4° from [10−1], with a harmonic mean of 145.", "In this method it has few carriers, whose number rests on a slight overlap of the bands, so these figures are only rough."]}, "run_times": {"this_property": ["r²SCAN single point with band energies, 8 runs (11 atoms, 216 k-points): from 16 s (bands at 105 k-points) to 60 s (bands at 320 k-points) on 16 vCPUs (AMD EPYC), summing to 6.0 min.", "BoltzTraP2, band interpolation and Boltzmann transport, 4 runs (11 atoms, 4 bands): from 3 s (105 irreducible k-points) to 25 s (2,040 irreducible k-points) on 4 vCPUs (AMD EPYC), summing to 37 s.", "Together these used 98 vCPU-minutes."]}}